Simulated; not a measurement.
{"formula": "Ti3Ni2IrAl3", "space_group": "P-62m", "property": "magnetic ground state among collinear orders", "method": {"name": "r²SCAN", "program": "dft", "known_error": "On metals of V to Ni other than oxides and halides in our tests, it told rightly whether a magnet has a net moment or is an antiferromagnet in 82 of 96, made strong magnets' net moments 14% too large on average, and gave moments to 13 of 22 that have no magnetic order. Its competing phases and elements may have used any of our builds. Put on one zero, their energies agreed within 0.13 meV per atom in nine of ten, but about one magnetic run in fifty ended in another state."}, "notes": ["The moments are spins alone, and a site's is that within a sphere whose radius is about 0.4 of its atom's shortest bond.", "The values with spin–orbit coupling rest on a further run, with no atom moved and the spins started along c. All the others leave it out.", "The polarisation is averaged over about 0.1 eV.", "Moments that are too large can reverse the polarisation's sign, as they do in iron.", "In our tests r²SCAN made most magnetic metals' net moments too large, a few by over half. A weak moment can be several times too large, and even a large one may not be real."], "caution": "Some of these results are doubtful; see the notes after them.", "values": {"magnetic_order": "ferromagnetic", "kind_of_order_is_decided_in_this_method": true, "net_moment_μB_per_formula_unit": 1.69, "magnetisation_T": 0.15, "site_moments_μB": {"Ti": 0.28, "Ni": 0.27, "Ir": 0.05}, "spin_polarisation_at_fermi_level_percent": 38, "with_spin_orbit": {"sizes_of_spin_moments_μB": {"Ti": 0.28, "Ni": 0.26}, "net_spin_moment_μB_per_formula_unit": 1.68}, "without_it_on_the_same_k_points": {"sizes_of_spin_moments_μB": {"Ti": 0.28, "Ni": 0.26}, "net_spin_moment_μB_per_formula_unit": 1.7}, "list_of_orders": [{"order": "parallel spins", "energy_meV_per_magnetic_atom": 0}, {"order": "spins opposed in 2/3 of the Ti–Ti pairs at 3.84 Å (0.1 μB on Ni)", "energy_meV_per_magnetic_atom": 7.4}, {"order": "no moments", "energy_meV_per_magnetic_atom": 18.8}]}, "structure": {"cell": {"a": 7.113, "c": 2.943}, "sites": [["Ti", "3f", 0.382, 0, 0], ["Ni", "2d", "1/3", "2/3", 0.5], ["Ir", "1a", 0, 0, 0], ["Al", "3g", 0.7075, 0, 0.5]], "relaxed_in": "r²SCAN", "starting_structure": "a calculated one from the Open Quantum Materials Database"}, "ground_state": {"method": "r²SCAN", "program": "dft", "energy_above_hull_meV_per_atom": 97}, "notes_on_the_results": {"notes": ["By their coarse meshes of k-points, the list's energies can be several meV off.", "DFT often gives a metal weak moments that the real one lacks, so this one's may not be real.", "This is the lowest state found from eight collinear starts. The list's distances and energies, per Ti or Ni atom, are from rougher runs with fewer k-points, on the structure relaxed from parallel spins. With the full k-points, and relaxed only where that promised a gain, the best other state lies 6.6 meV per Ti or Ni atom higher."]}}